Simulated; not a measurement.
{"formula": "PbCPH6Cl3", "space_group": "Pm", "property": "refractive index and optical absorption", "method": {"name": "r²SCAN with spin–orbit coupling, by independent particles, with the shift that would give HSE06's gap without the coupling, and without excitons, local fields or phonons", "program": "dft", "known_error": "In our tests it missed 15 measured gaps of compounds of Tl, Pb or Bi by 0.4 eV on average, mostly too low, and eight refractive indices were 4% too high."}, "notes": ["Each transition is smeared by 0.1 eV, which limits how well an onset is placed.", "Local fields, which are strong in a molecule or a molecular ion, would lower the index most along its bonds, and can halve the birefringence.", "If this is a halide perovskite, its gap with the coupling is far too narrow: in our tests by 0.5 eV with germanium, and in static cubic cells by 1.1 to 2.1 with tin and 1.5 with lead.", "The remaining notes are on the crystal's structure and ground state.", "Without spin–orbit coupling, the gap in r²SCAN+rVV10 of a halide of Tl or Pb is typically about 10% too narrow.", "With spin–orbit coupling a gap in r²SCAN+rVV10 is usually too narrow, so it needn't be nearer the real one than the gap without."], "caution": "Some of these results are doubtful; see the notes after them.", "values": {"refractive_index_at_long_wavelengths": 1.99, "electronic_permittivity": 3.97, "refractive_index_at_589_nm": 2.18, "refractive_index_at_589_nm_by_polarisation": {"at 43° from a": 2.12, "along b": 2.2, "at 36° from c": 2.22}, "birefringence_at_long_wavelengths": 0.073, "birefringence_at_589_nm": 0.109, "abbe_number": null, "onset_of_direct_absorption_at_1_per_μm_eV": 2.09, "onset_above_band_gap_eV": 0.11, "onset_of_direct_absorption_at_10_per_μm_eV": 3.31, "direct_absorption_at_589_nm_per_μm": 1.1, "efficiency_of_an_ideal_solar_cell_0.5_μm_thick_by_direct_absorption_percent": 19.0}, "structure": {"cell": {"a": 5.731, "b": 5.821, "c": 5.751, "beta": 97}, "sites": [["Pb", "1a", 0, 0, 0], ["C", "1b", 0.3804, 0.5, 0.6], ["P", "1b", 0.5936, 0.5, 0.3994], ["H", "1b", 0.2066, 0.5, 0.4996], ["H", "1b", 0.8196, 0.5, 0.5205], ["H", "2c", 0.4037, 0.3463, 0.7087], ["H", "2c", 0.5689, 0.3054, 0.2549], ["Cl", "1a", 0.5055, 0, 0.9682], ["Cl", "1a", 0.952, 0, 0.517], ["Cl", "1b", 0.9917, 0.5, 0.0253]], "relaxed_in": "r²SCAN+rVV10", "starting_structure": "a calculated one from the Alexandria database"}, "ground_state": {"method": "r²SCAN+rVV10", "program": "dft", "energy_above_hull_meV_per_atom": 10, "magnetic_order": "none"}, "notes_on_the_results": {"notes": ["Every transition is moved up by 0.37 eV, which without the coupling would make the least direct gap 3.10 eV, as in HSE06. The coupling narrows r²SCAN's least direct gap by 1.10 eV, to 1.63 eV, which the shift makes 2.00 eV. It narrows r²SCAN's band gap by 1.12 eV, and the same change turns the 3.10 eV in HSE06 into 1.98 eV.", "The polarisations' onsets lie close together: their spread, from where one reaches 1 per μm to where all do, is 0.02 eV.", "Up to 9 eV, the mean ε₂, smoothed by 0.1 eV, has peaks of 3.9 at 4.9 eV and 3.3 at 7.7 eV.", "Light of 589 nm lies above the direct gap, so the index there is the real part of a complex one, which we haven't tested and which can change fast with the wavelength. The mean index rises by 0.0786 from 656 to 486 nm, for an Abbe number of 15.0, which doesn't count, since the crystal absorbs at or near those wavelengths.", "Sunlight (AM1.5G) offers 14.9 mA/cm² above the band gap of 1.98 eV, of which a film 500 nm thick on a mirror, with no reflection at its front, absorbs 12.3. With only the radiative loss of a perfect absorber with that gap, a film's efficiency would be 19.0%.", "Without the coupling, by the same functional and shift, absorption would reach 1 per μm at 3.20 eV, which is 0.10 eV above its band gap of 3.10 eV; the spread between polarisations would be 0.25 eV; the index at 589 nm would be 2.02; the Abbe number would be 14.1; a film's efficiency would be 2.9%.", "The remaining notes are on the crystal's structure and ground state.", "The crystal's strongest bonds, judged by their lengths, formed layers before its relaxation, and now form a three-dimensional network."]}, "run_times": {"this_property": ["r²SCAN single point, 2 runs (12 atoms): 12 s (48 k-points) and 16 s (200 k-points) on 4 vCPUs (Intel Xeon).", "r²SCAN single point with band energies (12 atoms, 48 k-points, bands at 125 k-points): 11 s on 16 vCPUs (Intel Xeon).", "r²SCAN single point with band energies (12 atoms, 48 k-points, bands at 30 k-points): 10 s on 4 vCPUs (Intel Xeon).", "HSE06 single point with band energies (12 atoms, 54 k-points, bands at 2 k-points): 13 s on 16 vCPUs (Intel Xeon).", "r²SCAN+SOC single point with band energies (12 atoms, 48 k-points, with a search for the band edges over many further k-points): 21 s on 16 vCPUs (Intel Xeon).", "r²SCAN+SOC single point with independent-particle optics (12 atoms, 126 k-points, 3,402-point k-mesh for the optics, 130 bands): 9.9 min on 16 vCPUs (Intel Xeon).", "r²SCAN single point with independent-particle optics (12 atoms, 126 k-points, 3,402-point k-mesh for the optics, 65 bands): 95 s on 16 vCPUs (Intel Xeon).", "r²SCAN single point with independent-particle optics (12 atoms, 90 k-points, 65 bands, k·p interpolation between the k-points): 64 s on 4 vCPUs (Intel Xeon).", "Together these used 3.4 vCPU-hours."]}}